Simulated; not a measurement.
{"material": "Ag(111) on Nb₂O₅(110) (B-type pentoxide structure)", "family": "metal films on oxides and halides", "design": {"metal": "Ag(111)", "substrate": "Nb2O5(110)"}, "interface": "Ag(111) on Nb₂O₅(110) (B-type pentoxide structure)", "metal_structure": "fcc", "model": "A clean film on a clean face, at 0 K. It is strained to a common cell with at least six of its atoms to a layer, and never to a smaller one or a multiple of that, even where the two lattices match, so it usually meets the face at many different sites. The work of adhesion is the work to part them, or twice the metal's surface energy if that is less. The contact angle follows from it by the Young–Dupré equation.", "method": "r²SCAN+rVV10 with PAW at 450 eV, in the DFT code. The learned potential PET-MAD searched for the face's reconstruction and the film's placing, and DFT relaxed the lowest that it found, with the ceramic's lower half held and the film's outer layers rigid. There is no dipole correction. Each material's crystal and surface energy, and an insulator's band edges, were calculated once beforehand, and aren't among this design's timed runs.", "check_against_measurements": {"summary": "The work of adhesion was compared with published wetting, mostly read at second hand (Harding 1970, Ogino 1973, Li 1992, Gladkikh 2015, and others). Nearly all is of liquid drops, whose works were divided by 0.78, the median ratio of the liquids' measured tensions to the calculated surface energies. On 46 pairs, changes were 0.73 J/m² off, against 0.84 for predicting none, but changes of substrate alone were no better than predicting none, and Fe, Co and Ni on silica came out about 1 J/m² too low. So the least change is supported only for a change of metal. A single contact angle, fitted to all pairs, does better, at 0.60. Pairs that reacted in the laboratory were left out, though some are allowed here, such as Ti on MgO. The angle was not scored, and the height and the barrier are unchecked. Three pairs that were found later, on Y₂O₃ and BaTiO₃, were missed by 0.4 to 0.6 J/m², and leave those figures nearly as they are. Only 16 of the listed crystals were compared, so the rest are unchecked, as are films of Sb, Bi and compounds.", "properties": {"work of adhesion": {"bar": "missed, with an error in a change of 0.73 J/m² where at most 0.45 was allowed, and 73% of signs right where 80% were needed", "least_change_taken_as_resolved": "0.8 J/m²"}}, "failed": {"a work of adhesion's change between two substrates": "an error in a change of 0.68 J/m², against a bar of 0.45 and 0.60 for predicting no change"}}, "warnings": ["There is no Hubbard U, and no spin unless the metal is a magnet, so electrons that pass to the oxide's cations are poorly described."], "work_of_adhesion_J_per_m2": 0.73, "work_to_part_J_per_m2": 0.73, "work_to_part_before_sides_relax_J_per_m2": 0.87, "work_to_part_by_PET_MAD_J_per_m2": 0.42, "given_back_as_sides_relax_J_per_m2": {"film": 0.01, "ceramic": 0.13}, "contact_angle_degrees": 114, "metal_surface_energy_J_per_m2": 1.24, "ceramic_surface_energy_mean_of_both_faces_J_per_m2": 1.24, "first_layer_above_highest_ceramic_atom_angstrom": 2.25, "first_layer_to_nearest_ceramic_atom": {"Ag–O": {"least_angstrom": 2.35, "mean_angstrom": 2.95, "film_atoms": 16, "film_atoms_near_the_least": 6, "near_means_within_angstrom": 0.35}, "Ag–Nb": {"least_angstrom": 2.99, "mean_angstrom": 3.51, "film_atoms": 16, "film_atoms_near_the_least": 7, "near_means_within_angstrom": 0.35}}, "in_the_top_angstrom_of_a_cell_of_the_bare_face": "2 O and 1 Nb", "area_angstrom2": 110.4, "film_principal_strains": [0.0017, -0.0424], "angle_as_laid_between_film_shortest_in_plane_bond_and_face_shortest_repeat_degrees": 0.0, "k_mesh": [5, 2, 1], "electron_barrier_with_HSE06_edges_eV": 1.24, "ceramic_HSE06_gap_on_its_mesh_eV": 4.18, "barrier_range_over_the_middle_atoms_eV": 0.68, "barrier_definition": "The bulk's HSE06 conduction edge, lined up on the electrostatic potential at the slab's middle atoms, less the slab's r²SCAN+rVV10 Fermi level. The range is the span of those atoms' line-ups. That span is between single sites of a thin, relaxed slab, and isn't the mean's error. In 173 test designs the innermost atoms alone moved the mean by at most about 0.25 eV.", "bulk_HSE06_and_r2SCAN_edges_seconds_on_16_CPUs": 34, "crystals": ["Nb₂O₅ is indexed in C2/c, with a = 12.775 Å, b = 4.868 Å, c = 5.549 Å, β = 105.1°, as DFT relaxed it. It started from the Crystallography Open Database's entry 1528678, which PET-MAD relaxed first."], "structure_relaxed_by_PET_MAD": {"cell_angstrom": [[5.549, 0.0, 0.0], [0.568, 19.892, 0.0], [0.0, 0.0, 28.907]], "elements": ["O", "O", "O", "Nb", "Nb", "Nb", "O", "O", "O", "O", "O", "O", "O", "O", "O", "Nb", "Nb", "Nb", "O", "O", "O", "O", "O", "O", "Nb", "Nb", "Nb", "O", "O", "O", "O", "O", "O", "O", "O", "O", "Nb", "Nb", "Nb", "O", "O", "O", "O", "O", "O", "Nb", "Nb", "Nb", "O", "O", "O", "O", "O", "O", "O", "O", "O", "Nb", "Nb", "Nb", "O", "O", "O", "O", "O", "O", "Nb", "Nb", "Nb", "O", "O", "O", "O", "O", "O", "O", "O", "O", "Nb", "Nb", "Nb", "O", "O", "O", "Ag", "Ag", "Ag", "Ag", "Ag", "Ag", "Ag", "Ag", "Ag", "Ag", "Ag", "Ag", "Ag", "Ag", "Ag", "Ag", "Ag", "Ag", "Ag", "Ag", "Ag", "Ag", "Ag", "Ag", "Ag", "Ag", "Ag", "Ag", "Ag", "Ag", "Ag", "Ag", "Ag", "Ag", "Ag", "Ag", "Ag", "Ag", "Ag", "Ag", "Ag", "Ag", "Ag", "Ag", "Ag", "Ag", "Ag", "Ag", "Ag", "Ag", "Ag", "Ag", "Ag", "Ag", "Ag", "Ag", "Ag", "Ag", "Ag", "Ag", "Ag", "Ag", "Ag", "Ag"], "positions_angstrom": [[5.2, 4.59, 5.5], [3.54, 11.22, 5.5], [1.88, 17.851, 5.5], [0.198, 2.82, 6.123], [4.086, 9.451, 6.123], [2.426, 16.082, 6.123], [0.238, 0.98, 5.635], [4.127, 7.611, 5.635], [2.467, 14.241, 5.635], [2.701, 0.565, 6.574], [1.041, 7.196, 6.574], [4.93, 13.827, 6.574], [1.877, 3.055, 6.653], [5.766, 9.686, 6.653], [4.106, 16.317, 6.653], [4.892, 6.073, 6.728], [3.232, 12.704, 6.728], [1.572, 19.334, 6.728], [4.564, 2.692, 7.504], [2.904, 9.323, 7.504], [1.244, 15.953, 7.504], [3.436, 5.454, 7.614], [1.776, 12.084, 7.614], [5.664, 18.715, 7.614], [2.927, 1.779, 7.975], [1.267, 8.409, 7.975], [5.156, 15.04, 7.975], [0.596, 5.135, 8.11], [4.485, 11.765, 8.11], [2.825, 18.396, 8.11], [1.062, 0.92, 8.455], [4.951, 7.551, 8.455], [3.291, 14.182, 8.455], [3.86, 0.566, 9.093], [2.2, 7.197, 9.093], [0.54, 13.828, 9.093], [2.033, 5.09, 9.238], [0.373, 11.721, 9.238], [4.262, 18.351, 9.238], [2.501, 3.235, 9.247], [0.841, 9.866, 9.247], [4.73, 16.496, 9.247], [5.325, 2.895, 10.306], [3.661, 9.528, 10.275], [1.999, 16.148, 10.307], [0.151, 1.1, 10.188], [4.043, 7.735, 10.184], [2.385, 14.354, 10.191], [3.91, 5.544, 10.286], [2.244, 12.181, 10.276], [0.583, 18.8, 10.293], [1.163, 5.24, 10.982], [5.042, 11.854, 10.981], [3.382, 18.488, 10.981], [1.645, 1.027, 11.281], [5.54, 7.677, 11.282], [3.876, 14.288, 11.293], [4.838, 4.437, 11.484], [3.165, 11.056, 11.469], [1.511, 17.686, 11.486], [4.388, 0.719, 11.775], [2.735, 7.357, 11.766], [1.065, 13.965, 11.788], [3.281, 3.5, 12.15], [1.58, 10.124, 12.082], [5.502, 16.732, 12.142], [2.859, 0.134, 12.568], [1.207, 6.772, 12.562], [5.086, 13.382, 12.583], [0.455, 3.178, 12.898], [4.283, 9.764, 12.864], [2.668, 16.413, 12.901], [5.066, 5.641, 12.88], [3.387, 12.246, 12.874], [1.736, 18.882, 12.891], [2.023, 5.357, 13.792], [5.875, 11.921, 13.808], [4.235, 18.583, 13.784], [2.074, 3.432, 13.536], [0.373, 10.024, 13.463], [4.294, 16.665, 13.525], [2.591, 1.505, 13.915], [0.943, 8.151, 13.918], [4.817, 14.734, 13.948], [5.099, 6.195, 16.157], [4.236, 23.617, 16.284], [5.271, 11.196, 16.246], [3.822, 8.72, 16.201], [7.892, 6.18, 16.123], [6.986, 23.614, 16.332], [5.412, 16.175, 16.292], [3.938, 13.696, 16.161], [8.056, 11.194, 16.158], [6.6, 8.708, 16.247], [5.556, 21.142, 16.218], [4.085, 18.633, 16.179], [8.165, 16.178, 16.258], [6.736, 13.684, 16.21], [8.317, 21.143, 16.218], [6.854, 18.641, 16.08], [6.495, 7.071, 18.591], [5.606, 24.493, 18.678], [6.649, 12.052, 18.637], [5.187, 9.563, 18.648], [3.712, 7.077, 18.57], [8.384, 24.496, 18.672], [6.786, 17.033, 18.658], [5.326, 14.525, 18.641], [3.872, 12.061, 18.606], [7.96, 9.568, 18.632], [6.92, 21.979, 18.667], [5.461, 19.5, 18.587], [4.009, 17.032, 18.664], [8.102, 14.535, 18.627], [4.143, 21.981, 18.656], [8.234, 19.506, 18.565], [7.872, 7.947, 21.054], [6.413, 5.46, 21.054], [8.014, 12.92, 21.054], [6.556, 10.433, 21.054], [5.097, 7.947, 21.054], [3.639, 5.46, 21.054], [8.156, 17.893, 21.054], [6.698, 15.406, 21.054], [5.239, 12.92, 21.054], [3.781, 10.433, 21.054], [8.298, 22.866, 21.054], [6.84, 20.379, 21.054], [5.382, 17.893, 21.054], [3.923, 15.406, 21.054], [5.524, 22.866, 21.054], [4.065, 20.379, 21.054], [5.05, 6.289, 23.407], [4.16, 23.694, 23.407], [5.192, 11.262, 23.407], [3.734, 8.775, 23.407], [7.824, 6.289, 23.407], [6.934, 23.694, 23.407], [5.334, 16.235, 23.407], [3.876, 13.748, 23.407], [7.966, 11.262, 23.407], [6.508, 8.775, 23.407], [5.476, 21.208, 23.407], [4.018, 18.721, 23.407], [8.108, 16.235, 23.407], [6.65, 13.748, 23.407], [8.251, 21.208, 23.407], [6.792, 18.721, 23.407]]}, "structure_relaxed_by_DFT": {"cell_angstrom": [[5.549, 0.0, 0.0], [0.568, 19.892, 0.0], [0.0, 0.0, 28.907]], "elements": ["O", "O", "O", "Nb", "Nb", "Nb", "O", "O", "O", "O", "O", "O", "O", "O", "O", "Nb", "Nb", "Nb", "O", "O", "O", "O", "O", "O", "Nb", "Nb", "Nb", "O", "O", "O", "O", "O", "O", "O", "O", "O", "Nb", "Nb", "Nb", "O", "O", "O", "O", "O", "O", "Nb", "Nb", "Nb", "O", "O", "O", "O", "O", "O", "O", "O", "O", "Nb", "Nb", "Nb", "O", "O", "O", "O", "O", "O", "Nb", "Nb", "Nb", "O", "O", "O", "O", "O", "O", "O", "O", "O", "Nb", "Nb", "Nb", "O", "O", "O", "Ag", "Ag", "Ag", "Ag", "Ag", "Ag", "Ag", "Ag", "Ag", "Ag", "Ag", "Ag", "Ag", "Ag", "Ag", "Ag", "Ag", "Ag", "Ag", "Ag", "Ag", "Ag", "Ag", "Ag", "Ag", "Ag", "Ag", "Ag", "Ag", "Ag", "Ag", "Ag", "Ag", "Ag", "Ag", "Ag", "Ag", "Ag", "Ag", "Ag", "Ag", "Ag", "Ag", "Ag", "Ag", "Ag", "Ag", "Ag", "Ag", "Ag", "Ag", "Ag", "Ag", "Ag", "Ag", "Ag", "Ag", "Ag", "Ag", "Ag", "Ag", "Ag", "Ag", "Ag"], "positions_angstrom": [[5.2, 4.59, 5.5], [3.54, 11.22, 5.5], [1.88, 17.851, 5.5], [0.198, 2.82, 6.123], [4.086, 9.451, 6.123], [2.426, 16.082, 6.123], [0.238, 0.98, 5.635], [4.127, 7.611, 5.635], [2.467, 14.241, 5.635], [2.701, 0.565, 6.574], [1.041, 7.196, 6.574], [4.93, 13.827, 6.574], [1.877, 3.055, 6.653], [5.766, 9.686, 6.653], [4.106, 16.317, 6.653], [4.892, 6.073, 6.728], [3.232, 12.704, 6.728], [1.572, 19.334, 6.728], [4.564, 2.692, 7.504], [2.904, 9.323, 7.504], [1.244, 15.953, 7.504], [3.436, 5.454, 7.614], [1.776, 12.084, 7.614], [5.664, 18.715, 7.614], [2.927, 1.779, 7.975], [1.267, 8.409, 7.975], [5.156, 15.04, 7.975], [0.596, 5.135, 8.11], [4.485, 11.765, 8.11], [2.825, 18.396, 8.11], [1.062, 0.92, 8.455], [4.951, 7.551, 8.455], [3.291, 14.182, 8.455], [3.86, 0.566, 9.093], [2.2, 7.197, 9.093], [0.54, 13.828, 9.093], [2.033, 5.09, 9.238], [0.373, 11.721, 9.238], [4.262, 18.351, 9.238], [2.501, 3.235, 9.247], [0.841, 9.866, 9.247], [4.73, 16.496, 9.247], [5.341, 2.911, 10.272], [3.679, 9.542, 10.263], [2.02, 16.169, 10.28], [0.145, 1.107, 10.19], [4.038, 7.739, 10.189], [2.38, 14.363, 10.196], [3.902, 5.541, 10.267], [2.237, 12.175, 10.263], [0.576, 18.798, 10.274], [1.163, 5.232, 10.958], [5.044, 11.857, 10.955], [3.382, 18.487, 10.957], [1.638, 1.019, 11.258], [5.535, 7.658, 11.253], [3.866, 14.28, 11.267], [4.825, 4.429, 11.478], [3.155, 11.053, 11.47], [1.496, 17.679, 11.481], [4.384, 0.733, 11.741], [2.734, 7.366, 11.741], [1.063, 13.988, 11.751], [3.287, 3.497, 12.124], [1.606, 10.126, 12.105], [5.509, 16.731, 12.117], [2.87, 0.12, 12.561], [1.219, 6.755, 12.561], [5.104, 13.372, 12.58], [0.417, 3.18, 12.897], [4.276, 9.785, 12.889], [2.627, 16.424, 12.918], [5.053, 5.648, 12.86], [3.382, 12.263, 12.857], [1.727, 18.895, 12.87], [2.003, 5.358, 13.761], [5.874, 11.959, 13.761], [4.231, 18.594, 13.739], [2.052, 3.42, 13.506], [0.367, 10.029, 13.484], [4.273, 16.661, 13.5], [2.576, 1.502, 13.867], [0.909, 8.13, 13.868], [4.785, 14.735, 13.901], [5.098, 6.202, 16.11], [4.21, 23.618, 16.196], [5.263, 11.191, 16.188], [3.815, 8.724, 16.125], [7.889, 6.2, 16.103], [6.978, 23.614, 16.258], [5.398, 16.183, 16.231], [3.935, 13.687, 16.117], [8.041, 11.196, 16.091], [6.59, 8.724, 16.195], [5.538, 21.143, 16.17], [4.077, 18.634, 16.131], [8.161, 16.176, 16.179], [6.729, 13.688, 16.178], [8.3, 21.138, 16.174], [6.846, 18.648, 16.045], [6.49, 7.075, 18.515], [5.595, 24.498, 18.565], [6.642, 12.059, 18.555], [5.178, 9.566, 18.565], [3.709, 7.089, 18.491], [8.378, 24.5, 18.584], [6.779, 17.04, 18.558], [5.319, 14.535, 18.556], [3.861, 12.07, 18.517], [7.956, 9.578, 18.546], [6.914, 21.989, 18.58], [5.456, 19.51, 18.511], [4.001, 17.035, 18.576], [8.095, 14.549, 18.541], [4.14, 21.995, 18.566], [8.23, 19.511, 18.499], [7.877, 7.948, 20.929], [6.418, 5.462, 20.929], [8.019, 12.921, 20.929], [6.561, 10.435, 20.929], [5.102, 7.948, 20.929], [3.644, 5.462, 20.929], [8.161, 17.894, 20.929], [6.703, 15.408, 20.929], [5.244, 12.921, 20.929], [3.786, 10.435, 20.929], [8.303, 22.868, 20.929], [6.845, 20.381, 20.929], [5.387, 17.894, 20.929], [3.928, 15.408, 20.929], [5.529, 22.868, 20.929], [4.07, 20.381, 20.929], [5.055, 6.291, 23.282], [4.165, 23.696, 23.282], [5.197, 11.264, 23.282], [3.739, 8.777, 23.282], [7.829, 6.291, 23.282], [6.94, 23.696, 23.282], [5.339, 16.237, 23.282], [3.881, 13.75, 23.282], [7.971, 11.264, 23.282], [6.513, 8.777, 23.282], [5.481, 21.21, 23.282], [4.023, 18.723, 23.282], [8.114, 16.237, 23.282], [6.655, 13.75, 23.282], [8.256, 21.21, 23.282], [6.797, 18.723, 23.282]]}, "run_times": ["search of a film's placings with PET-MAD (148 atoms): 84 s on 16 vCPUs (Intel Xeon).", "r²SCAN+rVV10 relaxation of a slab, 5 runs (64 to 148 atoms): 141 to 759 s each on 16 vCPUs (AMD EPYC).", "r²SCAN+rVV10 levels of a slab (148 atoms): 197 s on 16 vCPUs (AMD EPYC)."]}